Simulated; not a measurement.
{"formula": "RbPuBr5", "space_group": "C2/c", "property": "effective masses", "method": {"name": "r²SCAN+rVV10 without spin–orbit coupling or phonons, as the bare bands' conductivity masses, averaged over each edge's carriers at 300 K", "program": "The DFT code and BoltzTraP2 26.3.1"}, "notes": ["A carrier's mass is the harmonic mean over directions.", "The distance to the next band is the least at one k-point, among the states within 0.1 eV of the edge.", "The moments are held in their order, which a real crystal may have lost at 300 K. Another order, even of nearly the same energy, can halve or double a heavy mass.", "Values are capped at 50 mₑ. A heavier mass is only rough, and the interpolation's noise can make it far too light.", "In reality an actinide's 5f bands are much changed by spin–orbit coupling and by correlation, which are left out, so the figures for any edge that is made of them are only a rough guide.", "The remaining notes are on the crystal's structure and ground state.", "A partly filled 5f shell has several states in r²SCAN, and a calculation can end in one that is up to 0.1 eV per atom above the lowest, with another gap and another ranking of the magnetic orders.", "r²SCAN puts the filled 5f levels of plutonium too high and the empty ones too low, so the real gap may be much wider than r²SCAN's, as it was by 1.5 to 2 eV in our tests of three dioxides.", "r²SCAN+rVV10 can choose the wrong magnetic order, or give one to a crystal that really has none."], "caution": "Some of these results are doubtful; see the notes after them.", "values": {"electron_mass_mₑ": 13, "electron_masses_by_direction_mₑ": {"at 3° from [101]": 6.3, "along b": 19, "along [10−1]": "over 50"}, "electron_density_of_states_mass_mₑ": 9.1, "effective_density_of_conduction_states_at_300_K_per_cm3": 6.8e+20, "distance_to_the_next_conduction_band_of_its_spin_eV": 0.0, "hole_mass_mₑ": 6.7, "hole_masses_by_direction_mₑ": {"along [101]": 3.4, "along b": 7.4, "at 4° from [10−1]": "over 50"}, "hole_density_of_states_mass_mₑ": 9.4, "effective_density_of_valence_states_at_300_K_per_cm3": 7.2e+20, "distance_to_the_next_valence_band_of_its_spin_eV": 0.0}, "structure": {"cell": {"a": 12.352, "b": 7.535, "c": 11.549, "beta": 113.32}, "sites": [["Rb", "4e", 0, 0.5113, 0.25], ["Pu", "4a", 0, 0, 0], ["Br", "4e", 0, 0.0381, 0.25], ["Br", "8f", 0.1225, 0.3102, 0.0453], ["Br", "8f", 0.1999, 0.1845, 0.6188]], "relaxed_in": "r²SCAN+rVV10", "starting_structure": "a calculated one from the Alexandria database"}, "ground_state": {"method": "r²SCAN+rVV10", "program": "dft", "energy_above_hull_meV_per_atom": 52, "magnetic_order": "antiferromagnetic", "kind_of_order_is_decided_in_this_method": false}, "notes_on_the_results": {"notes": ["Electrons: 6.32 mₑ at 3° from [101], 18.7 along b and 68 along [10−1], with a harmonic mean of 13.2. Their density-of-states mass, with all bands and valleys, is 9.06 mₑ. At the edge's own wavevector, the next band of its spin lies 0.12 eV higher. Among the states within 0.1 eV of the edge, that vertical distance falls to zero.", "Holes: 3.37 mₑ along [101], 7.43 along b and 73 at 4° from [10−1], with a harmonic mean of 6.74. Their density-of-states mass, with all bands and valleys, is 9.37 mₑ. At the edge's own wavevector, the next band of its spin lies 0.04 eV lower. Among the states within 0.1 eV of the edge, that vertical distance falls to zero.", "The gap of these bands, 0.87 eV, is well under HSE06's, 1.96, so their edges may be other states than the real ones, or have other shapes.", "The magnetic cell is twice as large as the crystal's primitive cell. That folds the bands, so the next band can be the same one, brought from another wavevector.", "The remaining notes are on the crystal's structure and ground state.", "The crystal's relaxation moved far from the starting structure.", "The ground state's moments on plutonium are the spins alone, without the orbital moments that spin–orbit coupling brings. The real moments on plutonium, and their order, may be quite different, or they may vanish.", "The magnetic order is undecided, since the lowest states are too close to rank with confidence.", "The gap depends on the order: in r²SCAN+rVV10 and on the same k-points, another state, with a net moment of 4.0 μB per formula unit, has a gap that is 0.07 eV narrower."], "on_the_method": {"known_error": "We have no test on magnets or on bands as narrow as its electrons' and holes', whose masses depend strongly on the functional, and whose real carriers often hop as small polarons."}}, "run_times": {"this_property": ["r²SCAN+rVV10 single point with band energies, 7 runs (28 atoms, 48 k-points, spin-polarised): from 3.3 min (bands at 22 k-points) to 21 min (bands at 160 k-points) on 16 vCPUs (Intel Xeon), summing to 98 min.", "BoltzTraP2, band interpolation and Boltzmann transport (28 atoms, 36 bands, 407 irreducible k-points): 6 s on 4 vCPUs (Intel Xeon).", "Together these used 26 vCPU-hours."]}}